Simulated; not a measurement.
{"series": "Gases splitting across Y–O in amorphous Y₂Si₂O₇", "what_changes": "the gas", "about": "These values are gathered from the members' own records, and the series may have further members that aren't given here. A pair of members is compared in the methods that have both. The methods disagree on it if two put it in opposite orders, each by more than any stated margin, and it's otherwise too close to tell if one is within that margin. Signs are counted likewise. A percentage is null where the mean size is within the margin. Agreement between methods doesn't show that they're right.", "quantities": [{"quantity": "the lowest energy of reaction, in eV", "methods_and_checks": ["Plane-wave PAW DFT in VASP 6.6.1, at Γ, in periodic amorphous cells with no surface, which a learned potential quenched or annealed and DFT relaxed. The learned potential PET-MAD searched the bonds, and r²SCAN+rVV10 repeated a few. The other methods are single points at its structures. A molecule H–Y splits across a bond M–X, to give M–Y and X–H. It reacts, with no second one to help it, and energies have no zero-point term. A top is a path's highest saddle, and its barrier counts from the lowest minimum found before it, inside the film. A lowest value is among the few bonds that DFT repeated, and a typical one is a mean over about three near the potential's median. Energies over the free gas include the strain of making room in a cell of fixed volume, which a surface would spare, and which can outweigh the bonds' own energies in a dense film or for a large molecule. At a metal, Y usually ends among several cations, of which M is only one and needn't be the nearest, so a film's different bonds can give much the same products. In a silicate X may have no second Si, so that the reaction there cuts no bridge between two Si. These reactions missed our thin check against measurements: the lowest energies of reaction were about 1.1 eV (530%) too low, the measured ones lay between our lowest and typical ones, and one of three orders was wrong. In small molecules all four functionals put such tops about 0.2 eV (15%) under CCSD(T)'s, so their agreement doesn't bound the error. A typical value is also unsure by about 0.2 eV (11 to 27%), from the choice of bonds. In films with a metal, a harder search moved values by up to 0.4 eV (about half their size), and a large molecule's typical ones by far more."], "members": [{"member": "NH₃", "note": "M and X stay bonded.", "r²SCAN+rVV10": -0.6, "r²SCAN": -0.3, "rev-vdW-DF2": -0.36, "PBE0-D3(BJ)": -0.7}, {"member": "H₂O", "note": "M and X stay bonded.", "r²SCAN+rVV10": -1.73, "r²SCAN": -1.49, "rev-vdW-DF2": -1.46, "PBE0-D3(BJ)": -1.72}, {"member": "HF", "note": "M and X stay bonded.", "r²SCAN+rVV10": -2.31, "r²SCAN": -2.14, "rev-vdW-DF2": -2.04, "PBE0-D3(BJ)": -2.23}], "agreement": {"margin": 0.1, "all methods": {"on_each_member's_sign": {"agree": 3, "disagree": 0}, "on_each_pair's_order": {"agree": 3, "disagree": 0}}, "r²SCAN against r²SCAN+rVV10": {"on_each_member's_sign": {"agree": 3, "disagree": 0}, "on_each_pair's_order": {"agree": 3, "disagree": 0}, "mean_difference": 0.237, "mean_absolute_difference_as_percent_of_the_mean_size": 15.3, "mean_absolute_difference_in_changes_between_members_as_percent_of_their_mean_size": 7.6}, "rev-vdW-DF2 against r²SCAN+rVV10": {"on_each_member's_sign": {"agree": 3, "disagree": 0}, "on_each_pair's_order": {"agree": 3, "disagree": 0}, "mean_difference": 0.26, "mean_absolute_difference_as_percent_of_the_mean_size": 16.8, "mean_absolute_difference_in_changes_between_members_as_percent_of_their_mean_size": 1.8}, "PBE0-D3(BJ) against r²SCAN+rVV10": {"on_each_member's_sign": {"agree": 3, "disagree": 0}, "on_each_pair's_order": {"agree": 3, "disagree": 0}, "mean_difference": -0.00333, "mean_absolute_difference_as_percent_of_the_mean_size": 4.1, "mean_absolute_difference_in_changes_between_members_as_percent_of_their_mean_size": 10.5}}}, {"quantity": "a typical top over the free gas, in eV", "methods_and_checks": ["Plane-wave PAW DFT in VASP 6.6.1, at Γ, in periodic amorphous cells with no surface, which a learned potential quenched or annealed and DFT relaxed. The learned potential PET-MAD searched the bonds, and r²SCAN+rVV10 repeated a few. The other methods are single points at its structures. A molecule H–Y splits across a bond M–X, to give M–Y and X–H. It reacts, with no second one to help it, and energies have no zero-point term. A top is a path's highest saddle, and its barrier counts from the lowest minimum found before it, inside the film. A lowest value is among the few bonds that DFT repeated, and a typical one is a mean over about three near the potential's median. Energies over the free gas include the strain of making room in a cell of fixed volume, which a surface would spare, and which can outweigh the bonds' own energies in a dense film or for a large molecule. At a metal, Y usually ends among several cations, of which M is only one and needn't be the nearest, so a film's different bonds can give much the same products. In a silicate X may have no second Si, so that the reaction there cuts no bridge between two Si. These reactions missed our thin check against measurements: the lowest energies of reaction were about 1.1 eV (530%) too low, the measured ones lay between our lowest and typical ones, and one of three orders was wrong. In small molecules all four functionals put such tops about 0.2 eV (15%) under CCSD(T)'s, so their agreement doesn't bound the error. A typical value is also unsure by about 0.2 eV (11 to 27%), from the choice of bonds. In films with a metal, a harder search moved values by up to 0.4 eV (about half their size), and a large molecule's typical ones by far more."], "members": [{"member": "NH₃", "note": "It's over 3 bonds. M and X stay bonded at 3 of them.", "r²SCAN+rVV10": 2.4, "r²SCAN": 2.72, "rev-vdW-DF2": 2.56, "PBE0-D3(BJ)": 2.34}, {"member": "H₂O", "note": "It's over 3 bonds. The potential found a path of this reaction's own at only 15 of 24 random bonds. M and X stay bonded at 3 of them.", "r²SCAN+rVV10": 0.66, "r²SCAN": 0.91, "rev-vdW-DF2": 0.85, "PBE0-D3(BJ)": 0.73}, {"member": "HF", "note": "Of the 3 typical bonds studied, the molecule falls apart with no barrier once it's put there at 2 and falls apart from a start with the bond already open at 1."}], "agreement": {"margin": 0.1, "all methods": {"on_each_member's_sign": {"agree": 2, "disagree": 0}, "on_each_pair's_order": {"agree": 1, "disagree": 0}}, "r²SCAN against r²SCAN+rVV10": {"on_each_member's_sign": {"agree": 2, "disagree": 0}, "on_each_pair's_order": {"agree": 1, "disagree": 0}, "mean_difference": 0.285, "mean_absolute_difference_as_percent_of_the_mean_size": 18.6, "mean_absolute_difference_in_changes_between_members_as_percent_of_their_mean_size": 4.0}, "rev-vdW-DF2 against r²SCAN+rVV10": {"on_each_member's_sign": {"agree": 2, "disagree": 0}, "on_each_pair's_order": {"agree": 1, "disagree": 0}, "mean_difference": 0.175, "mean_absolute_difference_as_percent_of_the_mean_size": 11.4, "mean_absolute_difference_in_changes_between_members_as_percent_of_their_mean_size": 1.7}, "PBE0-D3(BJ) against r²SCAN+rVV10": {"on_each_member's_sign": {"agree": 2, "disagree": 0}, "on_each_pair's_order": {"agree": 1, "disagree": 0}, "mean_difference": 0.005, "mean_absolute_difference_as_percent_of_the_mean_size": 4.2, "mean_absolute_difference_in_changes_between_members_as_percent_of_their_mean_size": 7.5}}}, {"quantity": "a typical energy of reaction, in eV", "methods_and_checks": ["Plane-wave PAW DFT in VASP 6.6.1, at Γ, in periodic amorphous cells with no surface, which a learned potential quenched or annealed and DFT relaxed. The learned potential PET-MAD searched the bonds, and r²SCAN+rVV10 repeated a few. The other methods are single points at its structures. A molecule H–Y splits across a bond M–X, to give M–Y and X–H. It reacts, with no second one to help it, and energies have no zero-point term. A top is a path's highest saddle, and its barrier counts from the lowest minimum found before it, inside the film. A lowest value is among the few bonds that DFT repeated, and a typical one is a mean over about three near the potential's median. Energies over the free gas include the strain of making room in a cell of fixed volume, which a surface would spare, and which can outweigh the bonds' own energies in a dense film or for a large molecule. At a metal, Y usually ends among several cations, of which M is only one and needn't be the nearest, so a film's different bonds can give much the same products. In a silicate X may have no second Si, so that the reaction there cuts no bridge between two Si. These reactions missed our thin check against measurements: the lowest energies of reaction were about 1.1 eV (530%) too low, the measured ones lay between our lowest and typical ones, and one of three orders was wrong. In small molecules all four functionals put such tops about 0.2 eV (15%) under CCSD(T)'s, so their agreement doesn't bound the error. A typical value is also unsure by about 0.2 eV (11 to 27%), from the choice of bonds. In films with a metal, a harder search moved values by up to 0.4 eV (about half their size), and a large molecule's typical ones by far more."], "members": [{"member": "NH₃", "note": "It's over 3 bonds. M and X stay bonded at 3 of them.", "r²SCAN+rVV10": 1.51, "r²SCAN": 1.84, "rev-vdW-DF2": 1.69, "PBE0-D3(BJ)": 1.56}, {"member": "H₂O", "note": "It's over 3 bonds. The potential found a path of this reaction's own at only 15 of 24 random bonds. M and X stay bonded at 3 of them.", "r²SCAN+rVV10": 0.03, "r²SCAN": 0.3, "rev-vdW-DF2": 0.24, "PBE0-D3(BJ)": 0.17}, {"member": "HF", "note": "It's over 3 bonds. The potential found a path of this reaction's own at only 15 of 24 random bonds. M and X stay bonded at 2 of them.", "r²SCAN+rVV10": -0.64, "r²SCAN": -0.45, "rev-vdW-DF2": -0.42, "PBE0-D3(BJ)": -0.5}], "agreement": {"margin": 0.1, "all methods": {"on_each_member's_sign": {"agree": 2, "disagree": 0, "too_close_to_tell": 1}, "on_each_pair's_order": {"agree": 3, "disagree": 0}}, "r²SCAN against r²SCAN+rVV10": {"on_each_member's_sign": {"agree": 2, "disagree": 0, "too_close_to_tell": 1}, "on_each_pair's_order": {"agree": 3, "disagree": 0}, "mean_difference": 0.263, "mean_absolute_difference_as_percent_of_the_mean_size": 36.2, "mean_absolute_difference_in_changes_between_members_as_percent_of_their_mean_size": 6.5}, "rev-vdW-DF2 against r²SCAN+rVV10": {"on_each_member's_sign": {"agree": 2, "disagree": 0, "too_close_to_tell": 1}, "on_each_pair's_order": {"agree": 3, "disagree": 0}, "mean_difference": 0.203, "mean_absolute_difference_as_percent_of_the_mean_size": 28.0, "mean_absolute_difference_in_changes_between_members_as_percent_of_their_mean_size": 1.9}, "PBE0-D3(BJ) against r²SCAN+rVV10": {"on_each_member's_sign": {"agree": 2, "disagree": 0, "too_close_to_tell": 1}, "on_each_pair's_order": {"agree": 3, "disagree": 0}, "mean_difference": 0.11, "mean_absolute_difference_as_percent_of_the_mean_size": 15.1, "mean_absolute_difference_in_changes_between_members_as_percent_of_their_mean_size": 4.2}}}]}